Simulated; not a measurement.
{"formula": "AcBS3", "space_group": "Pna2_1", "property": "electric field gradients and quadrupole couplings", "method": {"name": "r²SCAN", "program": "dft", "known_error": "In our tests on 74 crystals, 83 quadrupole couplings of various elements lay typically 10% from the measured ones, and within 25% four times in five, though small ones can be far off."}, "notes": ["The gradients are for atoms at rest. Vzz is the tensor's principal value of largest size. A coupling is the size of eQVzz/h, for the isotope's tabulated quadrupole moment Q (Stone, IAEA, INDC(NDS)-0833, 2021). A site's number counts its element's sites in the structure's order.", "We haven't compared a gradient at Ac with measurement, so the known error doesn't cover it.", "The values leave out spin–orbit coupling.", "The remaining notes are on the crystal's structure and ground state.", "The gap in r²SCAN is typically 20 to 30% too narrow, by our tests."], "caution": "Some of these results are doubtful; see the notes after them.", "structure": {"cell": {"a": 7.966, "b": 6.203, "c": 9.286}, "sites": [["Ac", "4a", 0.1115, 0.0692, 0], ["B", "4a", 0.149, 0.5878, 0.1726], ["S", "4a", 0.0103, 0.5812, 0.0186], ["S", "4a", 0.1718, 0.8249, 0.2876], ["S", "4a", 0.2064, 0.864, 0.7056]], "relaxed_in": "r²SCAN", "starting_structure": "a guess, made by putting other elements into another crystal's structure, and relaxing or resizing it with learned potentials"}, "values": {"sites": {"Ac": {"Vzz_1e21_V_per_m2": 15.7, "asymmetry": 0.69}, "B": {"Vzz_1e21_V_per_m2": 2.48, "asymmetry": 0.09, "Vzz_axis": "at 86° to its shortest bond (to S)", "isotope": "11B", "quadrupole_coupling_size_MHz": 2.43, "highest_NQR_line_MHz": 1.22}, "S1": {"Vzz_1e21_V_per_m2": -7.86, "asymmetry": 1.0, "isotope": "33S", "quadrupole_coupling_size_MHz": 13.2, "highest_NQR_line_MHz": 7.62}, "S2": {"Vzz_1e21_V_per_m2": 8.18, "asymmetry": 0.73, "isotope": "33S", "quadrupole_coupling_size_MHz": 13.7, "highest_NQR_line_MHz": 7.46}, "S3": {"Vzz_1e21_V_per_m2": 7.4, "asymmetry": 0.64, "isotope": "33S", "quadrupole_coupling_size_MHz": 12.4, "highest_NQR_line_MHz": 6.61}}}, "ground_state": {"method": "r²SCAN", "program": "dft", "energy_above_hull_meV_per_atom": 0, "magnetic_order": "none"}, "notes_on_the_results": {"notes": ["Among the atoms of B, Vzz lies along 4 different directions.", "By Löwdin's projections, B's p orbital along the axis of Vzz holds 0.59 electrons, and the two across it 0.83 each on average. These counts move charge from anions to cations, so they compare only between sites with like neighbours, and to about 0.03 electron. In our tests such counts followed large changes of a gradient, but not always those of about 10%.", "Where the asymmetry is near 1, Vzz's sign and axis say little."]}, "run_times": {"this_property": ["r²SCAN single point with electric field gradients (20 atoms, 80 k-points): 63 s on 4 vCPUs (Intel Xeon).", "r²SCAN single point (20 atoms, 80 k-points): 92 s on 4 vCPUs (Intel Xeon).", "Together these used 10 vCPU-minutes."]}}